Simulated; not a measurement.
{"title": "Si₂H₆(g) → SiH₃* + SiH₃*, at two neighbouring rebonded atoms at a step's foot (bare Ge and bare Ge) on otherwise H-covered Si(001)-2×1 with rebonded SB steps", "sort": "dissociative adsorption", "process": "epitaxy on Si from the vapour, or its doping, pretreatment or contamination", "equation": "Si₂H₆(g) → SiH₃* + SiH₃*", "surface": "H-covered Si(001)-2×1 with rebonded SB steps: a strip of the top layer, three dimers long, that repeats every eight surface spacings. The steps cross its dimer rows, and the lower terrace's first atoms are bonded to their edges. Each dangling bond bears H, except at the reacting site. The site is two neighbouring rebonded atoms at a step's foot (Ge and Ge), which are bare. What it costs to uncover a site isn't counted. In the equation, * marks a group on the surface.", "molecules": ["disilane"], "series": [{"series": "dissociative adsorption, as the face changes (reaction: Si₂H₆(g) → SiH₃* + SiH₃*; crystal: Si; cover of the other sites: H; site's atoms: Ge and Ge)", "what_changes": "the face", "here": "(001)-2×1 with rebonded SB steps, at two neighbouring rebonded atoms at a step's foot (bare Ge and bare Ge)"}, {"series": "dissociative adsorption, as the site's atoms change (reaction: Si₂H₆(g) → SiH₃* + SiH₃*; crystal: Si; face: (001)-2×1 with rebonded SB steps; cover of the other sites: H; site: two neighbouring rebonded atoms at a step's foot)", "what_changes": "the site's atoms", "here": "at two neighbouring rebonded atoms at a step's foot (bare Ge and bare Ge)"}, {"series": "dissociative adsorption, as the reaction changes (crystal: Si; face: (001)-2×1 with rebonded SB steps; cover of the other sites: H; at two neighbouring rebonded atoms at a step's foot (bare Ge and bare Ge))", "what_changes": "the reaction", "here": "Si₂H₆(g) → SiH₃* + SiH₃*"}], "method": {"slab": "The slab has 7 atomic layers, and was built at the bulk's r²SCAN+rVV10 lattice constants. Its lowest two layers are held, as is the underside's ending of H. The top's reconstruction and cover were chosen, and weren't tested against others. For this record DFT relaxed all but the 128 held atoms of the slab's 294 (Ge₂Si₂₀₂H₉₀), in a periodic cell of 15.37 by 30.75 Å at 90° (4.73 nm²) that is 25 Å high.", "dft": "Plane-wave PAW DFT in our DFT code, with a cutoff of 510 eV (around which the plane waves fade out), the single k-point (0.25, 0.25), Gaussian smearing of 0.02 eV and a dipole correction. Each gas is one molecule in a box, at the same cutoff. Structures were converged on r²SCAN+rVV10's own forces, to 0.03 eV/Å unless a doubt says otherwise, by our optimiser, in which a learned potential only chooses the next point. Each energy is then a single point with a search for lower electronic states, magnetic ones included. The values in HSE06-D3(BJ), rev-vdW-DF2 and RPBE are such single points on r²SCAN+rVV10's structures, and not those methods' own minima or saddles. RPBE has no dispersion term, so can put a state that dispersion binds, as it does a large adsorbed molecule, far too high.", "search": "Paths were searched with the potential PET-MAD (PET-MAD-S 1.6, learned from r²SCAN without spin), with D3(BJ) added. From 2 choices of reacting atoms it relaxed 112 poses with the bonds half made, tried to climb from 17 of them to saddles, and drove the bonds from 10 other starts, and found 10 paths, repeats included. DFT puts this surface lowest with opposed spins on its two bare atoms, but the potential knows no spin and searched on the closed shell's structure, so a radical's route could have been missed. 2 of the lowest paths were then tried in DFT. The record gives one that runs downhill from the gas if there is one, and otherwise the lowest, preferring those without side reactions. Each saddle has a negative curvature in DFT, and was followed down on both sides. A lower path, or another reaction altogether, may exist. Any barrier between the gas and the path's start wasn't searched for in DFT.", "zero_point_terms": "They are harmonic, from the vibrations of 15 atoms at and around the reacting bonds, with all the others held. Each is for r²SCAN+rVV10's own states, and needn't suit a method whose value is between others."}, "known_errors": ["This sort of step missed our check against measurements. Against 3 measured activation energies of hydrides' and HCl's sticking on Si(001) and Ge(001), with zero-point terms added and the lowest of our mechanisms for each, r²SCAN+rVV10 was off by 0.33 eV on average (98% of their mean size), and too low in each. On the same structures the error was 0.26 eV (77%) in HSE06-D3(BJ), 0.21 eV (62%) in rev-vdW-DF2, 0.19 eV (57%) in RPBE. An apparent activation energy of sticking is only a rough measure of the saddle's energy from the gas.", "In 94 random steps of this kind, a second search with two to four times the tries found a path more than 0.1 eV lower, or one with no barrier, in 6, where barriers averaged 1.0 eV. Six slower ones hadn't ended, and neither search can find a mechanism that wasn't among its routes.", "On our structures, mostly of non-metals, VASP's single points repeated 133 of r²SCAN+rVV10's barriers to 0.008 eV on average (1% of their mean size), and 159 reaction energies to 0.012 eV (1%). A finer k-mesh moved such values by under 0.01 eV on average (under 1%), and by 0.17 eV at most.", "Energies are electronic ones, extrapolated to no smearing, with no zero-point, thermal or entropy terms and no spin–orbit coupling. They hold for this slab and coverage, and the slab's size wasn't varied for this case."], "reacting_bonds": {"site_and_mechanism": "SiH₃ goes to a surface Ge atom and SiH₃ to the other", "bonds_to_form": ["Si295–Ge23", "Si296–Ge24"], "bonds_to_break": ["Si295–Si296"]}, "outcome": "One saddle was found on the path.", "values": [{"quantity": "barrier", "definition": "The energy of the saddle less that of the adsorbed complex. The path itself starts 0.05 eV above the latter, and no barrier between those two was calculated.", "eV": {"r²SCAN+rVV10": 0.29, "HSE06-D3(BJ)": 0.33, "rev-vdW-DF2": 0.33, "RPBE": 0.45}, "agreement": "The slab's 3 methods with dispersion span 0.04 eV, or 14% of r²SCAN+rVV10's value.", "zero_point_term_to_add_eV": {"r²SCAN+rVV10": 0.01}}, {"quantity": "saddle's energy from the gas", "definition": "The energy of the saddle less that of the reactants apart. It's negative where the saddle lies below the gas's level.", "eV": {"r²SCAN+rVV10": -0.15, "HSE06-D3(BJ)": -0.32, "rev-vdW-DF2": -0.28, "RPBE": 0.53}, "agreement": "The slab's 3 methods with dispersion agree on the sign, and span 0.17 eV, or 113% of r²SCAN+rVV10's value. RPBE, without dispersion, has the opposite sign to r²SCAN+rVV10.", "zero_point_term_to_add_eV": {"r²SCAN+rVV10": 0.01}}, {"quantity": "reverse barrier", "definition": "The energy of the saddle less that of the path's end.", "eV": {"r²SCAN+rVV10": 2.2, "HSE06-D3(BJ)": 2.27, "rev-vdW-DF2": 1.96, "RPBE": 2.14}, "agreement": "The slab's 3 methods with dispersion span 0.31 eV, or 14% of r²SCAN+rVV10's value.", "zero_point_term_to_add_eV": {"r²SCAN+rVV10": -0.03}}, {"quantity": "largest rise", "definition": "Each method's own largest rise from one state to a later one, between the reactants and the products, among the states that it calculated. In r²SCAN+rVV10 it's from the adsorbed complex to the saddle.", "eV": {"r²SCAN+rVV10": 0.29, "HSE06-D3(BJ)": 0.33, "rev-vdW-DF2": 0.33, "RPBE": 0.53}, "agreement": "The slab's 3 methods with dispersion span 0.04 eV, or 14% of r²SCAN+rVV10's value.", "zero_point_term_to_add_eV": {"r²SCAN+rVV10": 0.01}}, {"quantity": "adsorption energy", "definition": "The energy of the adsorbed complex less that of the reactants apart. It's negative where the gas binds, before it reacts. Only places near the reacting sites were searched.", "eV": {"r²SCAN+rVV10": -0.44, "HSE06-D3(BJ)": -0.64, "rev-vdW-DF2": -0.61, "RPBE": 0.08}, "agreement": "The slab's 3 methods with dispersion agree on the sign, and span 0.20 eV, or 45% of r²SCAN+rVV10's value. RPBE, without dispersion, has the opposite sign to r²SCAN+rVV10.", "zero_point_term_to_add_eV": {"r²SCAN+rVV10": 0.01}}, {"quantity": "reaction energy", "definition": "The energy of the path's end less that of the reactants apart. It's negative where the step releases energy. The product is the minimum in which this path ends, and may not be the lowest.", "eV": {"r²SCAN+rVV10": -2.35, "HSE06-D3(BJ)": -2.58, "rev-vdW-DF2": -2.24, "RPBE": -1.62}, "agreement": "The slab's 3 methods with dispersion agree on the sign, and span 0.34 eV, or 14% of r²SCAN+rVV10's value. RPBE, without dispersion, has the same sign as r²SCAN+rVV10.", "zero_point_term_to_add_eV": {"r²SCAN+rVV10": 0.04}}], "rate_constants": {"about": "log₁₀ of rates in s⁻¹ over one saddle at one site, by harmonic transition-state theory. Each takes its method's energies, and r²SCAN+rVV10's quantum vibrations of the atoms that the zero-point terms cover, with those under 50 cm⁻¹ raised to that. The spread is that of the methods with dispersion. It isn't the whole error, since tunnelling, other paths, anharmonic motion and the other atoms' entropy are left out. None is given where a barrier is too low for the theory, or from a molecule that the method binds by under 3kT. They haven't been checked against measurements, and aren't rates of growth or etching.", "tables": [{"of": "From the gas over the saddle. It's for a free site and an ideal gas at 1 Torr, and holds while adsorbed molecules mostly desorb again. None is given where they would mostly fill the site.", "rates": [{"celsius": 400, "log10_per_second": {"r²SCAN+rVV10": 2.4, "HSE06-D3(BJ)": 3.6, "rev-vdW-DF2": 3.3, "RPBE": -2.7}, "spread_in_decades": 1.2}, {"celsius": 600, "log10_per_second": {"r²SCAN+rVV10": 2.3, "HSE06-D3(BJ)": 3.2, "rev-vdW-DF2": 3.0, "RPBE": -1.6}, "spread_in_decades": 0.9}, {"celsius": 800, "log10_per_second": {"r²SCAN+rVV10": 2.3, "HSE06-D3(BJ)": 3.1, "rev-vdW-DF2": 2.9, "RPBE": -0.9}, "spread_in_decades": 0.8}, {"celsius": 1000, "log10_per_second": {"r²SCAN+rVV10": 2.3, "HSE06-D3(BJ)": 3.0, "rev-vdW-DF2": 2.8, "RPBE": -0.4}, "spread_in_decades": 0.7}]}, {"of": "From the adsorbed complex over the saddle. The molecule can desorb instead, so this doesn't rank gases by how readily they react.", "rates": [{"celsius": 400, "log10_per_second": {"r²SCAN+rVV10": 9.7, "HSE06-D3(BJ)": 9.4, "rev-vdW-DF2": 9.4, "RPBE": null}, "spread_in_decades": 0.3}, {"celsius": 600, "log10_per_second": {"r²SCAN+rVV10": 10.2, "HSE06-D3(BJ)": 10.0, "rev-vdW-DF2": 10.0, "RPBE": null}, "spread_in_decades": 0.2}, {"celsius": 800, "log10_per_second": {"r²SCAN+rVV10": 10.5, "HSE06-D3(BJ)": 10.4, "rev-vdW-DF2": 10.3, "RPBE": null}, "spread_in_decades": 0.2}, {"celsius": 1000, "log10_per_second": {"r²SCAN+rVV10": 10.7, "HSE06-D3(BJ)": 10.6, "rev-vdW-DF2": 10.6, "RPBE": null}, "spread_in_decades": 0.1}]}, {"of": "Backwards from the path's end over the saddle.", "rates": [{"celsius": 400, "log10_per_second": {"r²SCAN+rVV10": -4.0, "HSE06-D3(BJ)": -4.5, "rev-vdW-DF2": -2.2, "RPBE": -3.6}, "spread_in_decades": 2.3}, {"celsius": 600, "log10_per_second": {"r²SCAN+rVV10": -0.3, "HSE06-D3(BJ)": -0.6, "rev-vdW-DF2": 1.1, "RPBE": 0.1}, "spread_in_decades": 1.7}, {"celsius": 800, "log10_per_second": {"r²SCAN+rVV10": 2.1, "HSE06-D3(BJ)": 1.8, "rev-vdW-DF2": 3.2, "RPBE": 2.4}, "spread_in_decades": 1.4}, {"celsius": 1000, "log10_per_second": {"r²SCAN+rVV10": 3.7, "HSE06-D3(BJ)": 3.4, "rev-vdW-DF2": 4.7, "RPBE": 3.9}, "spread_in_decades": 1.3}]}]}, "notes": ["HSE06-D3(BJ)'s values are less sure, since the program warned of the saddle and the adsorbed complex (dispersion reference change)."], "states": {"about": "All of these are r²SCAN+rVV10's, unless a key names another method. An atom's number is its place in the cell, and a bonded neighbour is any atom within about 1.3 times the sum of the covalent radii, which at a saddle can be a mere contact. Energies count from the surface before the step, with any arriving gas far away. An imaginary wavenumber is from DFT's curvature along a direction that the optimiser's model gave, so its size is a lower limit. Stiff vibrations are the harmonic ones above 1300 cm⁻¹, of the atoms around the reacting bonds alone. Bader's charges are left out where their basins were doubtful, and on a slab with covalent bonds between like atoms, where their signs can mislead. Löwdin's are on another scale, and are too positive by the electrons that their orbitals miss, as their mean shows. Atoms' moments are Hirshfeld's. A slab's gap and edges are those of the whole thin slab at its k-points, surface states and underside included, so they aren't the material's own. Those points omit Γ, so they can overstate even the slab's gap, and serve only to compare states. Where a molecule has no bound empty level, its LUMO is a state of its box. The dipole is the whole cell's, and is positive where its positive end is on top.", "in_order": [{"state": "the surface before the step", "is": "a minimum", "bonded_neighbours_Å": {"Ge23": "Si55 2.43, Si54 2.44, Si27 2.58", "Ge24": "Si55 2.43, Si56 2.44, Si28 2.58"}, "loewdin_charges_e": {"Ge23": -0.03, "Ge24": -0.03, "mean of all atoms": 0.04}, "moments_muB": {"cell": 0.0, "Ge23": 0.52, "Ge24": -0.52}, "gap_eV": {"r²SCAN+rVV10": 1.04, "HSE06-D3(BJ)": 1.38}, "band_edges_from_the_vacuum_eV": {"r²SCAN+rVV10": {"highest_filled": -5.06, "lowest_empty": -4.02}, "HSE06-D3(BJ)": {"highest_filled": -5.23, "lowest_empty": -3.85}}, "dipole_e_Å": 0.46}, {"state": "the arriving gas", "is": "a molecule of Si₂H₆", "lengths_Å": {"Si295–Si296": 2.34}, "stiff_vibrations_per_cm": [2209, 2214, 2215, 2216, 2224, 2225], "bonded_neighbours_Å": {"Si295": "H300 1.48, H301 1.48, H302 1.48, Si296 2.34", "Si296": "H299 1.48, H298 1.48, H297 1.48, Si295 2.34"}, "loewdin_charges_e": {"Si295": 0.4, "Si296": 0.4, "mean of all atoms": 0.05}, "homo_lumo_gap_eV": {"r²SCAN+rVV10": 7.19, "HSE06-D3(BJ)": 7.45}}, {"state": "the adsorbed complex", "is": "a minimum off the path, the lowest that was found with the gas whole, which may lie at another site", "energy_eV": -0.44, "lengths_Å": {"Si295–Si296": 2.34, "H302–Ge24": 1.88, "Si295–Ge24": 3.34}, "stiff_vibrations_per_cm": [1843, 2196, 2211, 2215, 2242, 2248], "bonded_neighbours_Å": {"Ge24": "H302 1.88, Si55 2.41, Si56 2.43, Si28 2.55", "Si295": "H300 1.48, H301 1.49, H302 1.55, Si296 2.34", "Si296": "H298 1.48, H299 1.48, H297 1.49, Si295 2.34", "H302": "Si295 1.55, Ge24 1.88"}, "loewdin_charges_e": {"Ge24": 0.16, "Si295": 0.47, "Si296": 0.4, "H302": -0.1, "mean of all atoms": 0.04}, "gap_eV": {"r²SCAN+rVV10": 1.14, "HSE06-D3(BJ)": 1.51}, "dipole_e_Å": 0.73, "other_bonds_since_the_reactants": "Ge24–H302 formed"}, {"state": "the path's start", "is": "a minimum", "energy_eV": -0.39, "lengths_Å": {"Si295–Ge23": 3.7, "Si296–Ge24": 3.75, "Si295–Si296": 2.34}}, {"state": "the saddle", "is": "a saddle", "energy_eV": -0.15, "lengths_Å": {"Si295–Ge23": 2.88, "Si296–Ge24": 3.0, "Si295–Si296": 2.41}, "angles_deg": {"Si296–Si295–Ge23": 81, "Si295–Si296–Ge24": 84}, "imaginary_wavenumber_per_cm": 88, "stiff_vibrations_per_cm": [2081, 2095, 2169, 2186, 2192, 2212], "bonded_neighbours_Å": {"Ge23": "Si55 2.41, Si54 2.45, Si27 2.57, Si295 2.88", "Ge24": "Si55 2.42, Si56 2.47, Si28 2.60", "Si295": "H300 1.49, H302 1.49, H301 1.51, Si296 2.41, Ge23 2.88", "Si296": "H298 1.48, H297 1.48, H299 1.50, Si295 2.41"}, "loewdin_charges_e": {"Ge23": -0.01, "Ge24": -0.08, "Si295": 0.37, "Si296": 0.39, "mean of all atoms": 0.04}, "gap_eV": {"r²SCAN+rVV10": 0.99, "HSE06-D3(BJ)": 1.23}, "dipole_e_Å": 0.39}, {"state": "the path's end", "is": "a minimum", "energy_eV": -2.35, "lengths_Å": {"Si295–Ge23": 2.39, "Si296–Ge24": 2.38, "Si295–Si296": 4.08}, "stiff_vibrations_per_cm": [2198, 2201, 2210, 2214, 2218, 2224], "bonded_neighbours_Å": {"Ge23": "Si295 2.39, Si55 2.43, Si54 2.44, Si27 2.56", "Ge24": "Si296 2.38, Si55 2.43, Si56 2.44, Si28 2.56", "Si295": "H302 1.48, H300 1.49, H301 1.49, Ge23 2.39", "Si296": "H299 1.48, H298 1.49, H297 1.49, Ge24 2.38"}, "loewdin_charges_e": {"Ge23": -0.09, "Ge24": -0.08, "Si295": 0.43, "Si296": 0.43, "mean of all atoms": 0.04}, "gap_eV": {"r²SCAN+rVV10": 1.42, "HSE06-D3(BJ)": 1.86}, "dipole_e_Å": 0.49}]}, "structures": {"about": "Positions in Å of the reacting groups and the atoms that hold them, with the vacuum along +z. The slab is periodic in its plane, so two bonded atoms may be printed a cell apart. The minima and saddles are r²SCAN+rVV10's.", "the path's start": "Ge23 7.69 10.63 13.77; Ge24 11.52 10.63 13.75; Si27 7.75 13.20 13.57; Si28 11.47 13.20 13.57; Si54 5.73 9.85 12.54; Si55 9.60 9.81 12.53; Si56 13.49 9.85 12.54; Si295 9.00 8.12 16.14; Si296 9.71 10.18 17.01; H297 11.09 10.08 17.54; H298 9.66 11.28 16.01; H299 8.80 10.54 18.13; H300 9.67 7.80 14.84; H301 9.36 7.05 17.11; H302 7.53 8.10 15.93", "the saddle": "Ge23 7.77 10.63 13.69; Ge24 11.45 10.61 13.84; Si27 7.75 13.20 13.57; Si28 11.48 13.19 13.57; Si54 5.74 9.84 12.57; Si55 9.65 9.83 12.42; Si56 13.45 9.85 12.60; Si295 8.83 8.89 15.71; Si296 9.88 10.95 16.38; H297 11.18 10.84 17.10; H298 9.72 12.26 15.70; H299 8.86 10.97 17.47; H300 9.28 8.05 14.57; H301 9.56 8.31 16.91; H302 7.41 8.65 16.06", "the path's end": "Ge23 7.69 10.61 13.80; Ge24 11.52 10.61 13.79; Si27 7.75 13.16 13.58; Si28 11.47 13.16 13.57; Si54 5.74 9.87 12.54; Si55 9.61 9.84 12.52; Si56 13.48 9.87 12.54; Si295 7.59 9.70 16.01; Si296 11.66 9.85 16.04; H297 11.58 8.37 16.09; H298 12.97 10.28 16.60; H299 10.58 10.43 16.87; H300 6.20 9.22 16.26; H301 8.52 8.54 16.13; H302 7.94 10.71 17.03"}, "run_times": ["relaxations with the learned potential PET-MAD and D3(BJ) (294 atoms): 78 s on 8 vCPUs (AMD EPYC).", "r²SCAN+rVV10 relaxation in our DFT code, with the learned potential PET-MAD choosing the steps, 3 runs (294 atoms): 285 to 1,421 s each on 16 vCPUs (AMD EPYC, Intel Xeon).", "a run of our DFT code that needed more memory, 5 runs (294 to 302 atoms): 224 to 692 s each on 16 vCPUs (AMD EPYC, Intel Xeon).", "r²SCAN+rVV10 single point in our DFT code, with a search for lower electronic states, 10 runs (294 to 302 atoms): 205 to 1,183 s each on 32 vCPUs (AMD EPYC, Intel Xeon).", "search for the step's paths with the learned potential PET-MAD and D3(BJ) (302 atoms): 6,303 s on 16 vCPUs (AMD EPYC).", "r²SCAN+rVV10 relaxation of a molecule in our DFT code, with the learned potential PET-MAD choosing the steps (8 atoms): 16 s on 8 vCPUs (AMD EPYC).", "r²SCAN+rVV10 single point of a molecule in our DFT code, with a search for lower electronic states (8 atoms): 25 s on 8 vCPUs (AMD EPYC).", "r²SCAN+rVV10 search for saddles and their ends in our DFT code, with the learned potential PET-MAD choosing the steps (302 atoms): 4,960 s on 32 vCPUs (AMD EPYC).", "r²SCAN+rVV10 relaxation in our DFT code, with the learned potential PET-MAD choosing the steps, 4 runs (302 atoms): 285 to 1,018 s each on 32 vCPUs (AMD EPYC, Intel Xeon).", "rev-vdW-DF2 single point of a molecule in our DFT code, with a search for lower electronic states (8 atoms): 11 s on 8 vCPUs (AMD EPYC).", "RPBE single point of a molecule in our DFT code, with a search for lower electronic states (8 atoms): 6 s on 8 vCPUs (AMD EPYC).", "HSE06-D3(BJ) single point of a molecule in our DFT code, with a search for lower electronic states (8 atoms): 13 s on 8 vCPUs (AMD EPYC).", "rev-vdW-DF2 single point in our DFT code, with a search for lower electronic states (294 atoms): 312 s on 32 vCPUs (AMD EPYC).", "RPBE single point in our DFT code, with a search for lower electronic states (294 atoms): 618 s on 16 vCPUs (AMD EPYC).", "HSE06-D3(BJ) single point in our DFT code, with a search for lower electronic states (294 atoms): 45 s on one H200.", "rev-vdW-DF2 single points on 3 structures in our DFT code, with a search for lower electronic states (302 atoms): 443 s on 32 vCPUs (AMD EPYC).", "RPBE single points on 3 structures in our DFT code, with a search for lower electronic states (302 atoms): 1,447 s on 16 vCPUs (Intel Xeon).", "HSE06-D3(BJ) single points on 3 structures in our DFT code, with a search for lower electronic states (302 atoms): 146 s on one H200.", "r²SCAN+rVV10 force constants by finite differences in our DFT code, 4 runs (294 to 302 atoms): 4,007 to 15,095 s each on 16 vCPUs (AMD EPYC, Intel Xeon).", "r²SCAN+rVV10 force constants by finite differences in our DFT code (8 atoms): 80 s on 8 vCPUs (AMD EPYC)."]}